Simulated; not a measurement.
{"property": "capture of carriers at a defect's level", "host": "silicon", "formula": "Si", "space_group": "Fd-3m", "defect": "Be on a site of Si", "symbol": "Be_Si", "level": "(0/-1)", "series": ["Capture at the levels of Be_Si in silicon", "Capture at the (0/-1) level of Be_Si in silicon, alone and with a neighbouring defect", "Capture at the (0/-1) level of defects on a site of Si in silicon", "Capture at the (0/-1) level of Be on a group-IV site, in several hosts"], "method": "Every value is calculated by DFT, and not measured, in our plane-wave PAW DFT code. Each is under its method's name: the screened hybrid HSE06; DD-r²SCAN, which is r²SCAN with a share of 1/ε∞ = 0.089 of unscreened exact exchange; the middle-range hybrid HISS; or plain r²SCAN, whose gap is too narrow. The cell has 216 sites, on r²SCAN's lattice, with a shifted 2×2×2 k-mesh and smooth cutoffs centred on 300 eV (HSE06, DD-r²SCAN, HISS and r²SCAN). Each charge's start came from a search of many sites, shapes and spins in r²SCAN and HSE06. HSE06 relaxed those starts. To find two states that a downhill path joins, one charge's structure is then given the other charge and relaxed. Each method relaxed both states at those spins, and followed each along the line through the minima, with closed shells kept unpolarised. Lower electronic states were searched for at both minima's structures, and not at the other points. The points take a looser SCF tolerance than the default, which moved a test's energy by under 0.2 meV. Where the carrier leaves its orbital on the defect, the difference of the two curves is extended as a straight line. Levels have Kumagai and Oba's correction (Phys. Rev. B 89, 195205), and count from that method's own band edges. Cross-sections follow Alkauskas, Yan and Van de Walle (Phys. Rev. B 90, 075202), on each method's anharmonic curves. All take HSE06's electron–phonon coupling with the bands within 26 meV of the edge, uncorrected for the cell's charge, and a point charge's Sommerfeld factor at HSE06's harmonic mean mass. That analysis is by our own code. There is no spin–orbit coupling, dispersion term, vibrational entropy or narrowing of the gap by vibrations.", "lab_check": {"result": "This kind missed most of the marks that were set before it was compared with measurements. Only its levels passed. The figures are HSE06's, mostly for Si, Ge and GaN, and no gate oxide or silicon nitride was checked.", "levels": "Passed in HSE06 and DD-r²SCAN, and missed in the other two. 55 of 57 were found, and missed by 0.13 eV on average (10% of the gap), and by up to 0.67. DD-r²SCAN's missed by 0.13, HISS's by 0.18 and r²SCAN's by 0.28. Differences within a host missed by 0.14 eV, which is 90% of their mean size, though those over 0.2 eV had the right sign in 93% of pairs. The only three in oxides (Ga₂O₃ and ZnO) were all about 0.4 eV too shallow (34 to 71% of their depth). HSE06's gaps of GaN and AlN are 8% too narrow, and the other hybrids' 5 to 16% too wide. Oxides' gaps may be further off.", "relaxation_energies": "Missed. 20 were too large by 0.17 eV on average (53% of the measured mean), as an offset and not a factor, and the other hybrids' were larger still. In GaN about 0.07 eV of that comes from how the measured ones are defined. Changes within a host were good to 28%, and those over 0.1 eV had the right sign in 96% of pairs. Ten phonon energies were 37% too low, largely as they leave out the ions beyond the cell.", "light": "Missed. All 16 energies were too low, by 0.45 eV on average (17%; DD-r²SCAN's missed by 12% and HISS's by 11%) and by up to 1.3 in ZnO, though changes over 0.2 eV within a host all had the right sign. Ten widths in GaN were within 11% on average, but their order was unreliable.", "cross_sections": "Missed badly. 30 of 44 got a value. The 16 that release under three times their relaxation energy were off by a median factor of 10, and by up to 10⁵. The other 14 were off by a median factor of about 6,000, and by up to 10¹⁰ or more, nearly all too low, as were all 7 at attractive centres.", "barriers": "Missed. The cross-sections' own had a value for only 11, which missed by 0.02 eV on average, or as much as their size. Of the 16 classical barriers on the curves, 8 were under 0.1 eV, and the rest were 0.12 to 2.3 eV. So a high barrier or a small cross-section here doesn't show that the real capture is slow."}, "known_error": "A random sample, of 69 levels of 25 defects, was repeated in HSE06 in a cell about twice as large, at one k-point. In gaps over 2 eV the levels moved by 0.3% of the gap on average, the relaxation energies by 1.5% of their mean and the barriers by 5% of theirs. In narrower gaps those were 1.3%, 7% and 27%, the last mostly in a few cases. Cross-sections typically moved under twofold, but at worst by over 10⁵ (in Ge). By the later, fuller set of those repeats, about one in nine distances between the minima, and one in seven Huang–Rhys factors, moved by 10% or more. Searching 26 crossings in all coordinates changed their barriers by about 20% of their mean, and lowered 5 by over 0.1 eV. In a small cell, VASP's HSE06 repeated 172 sums of the two relaxation energies to 0.3% of their mean in the wider gaps, and to 0.5% in the narrower. In one more it ended in another electronic state, and was 55% higher. A barrier that rests on an extended curve is rough. Searching 47 defects again, with three times the random moves, found a state that was over 0.1 eV lower at 5 of their 154 stable charges (3%), all in oxides.", "definitions": "Q is the mass-weighted distance along the straight line from the higher charge's minimum (x = 0) to the lower's (x = 1). A charge's relaxation energy is its energy at the other's structure above its own minimum. Its phonon energy is from the cell's curvature along Q about that minimum, and its Huang–Rhys factor counts the phonons in its relaxation. A barrier on the curves is the least classical energy at which the two states meet, with the carrier at its band's edge. Tunnelling or a crossing off the line can make a real activation energy far lower, and a repulsive centre's field adds to it. Marcus's is (released − λ)²/4λ, for the mean relaxation energy λ, where the two are within twofold. A capture is inverted if it releases more than the final charge's relaxation energy. Light's energies are vertical ones, between the level and that band's edge. They're given where they lie in the gap and both charges keep the carrier on the defect, and don't show that it glows. A width is at half height, for a Gaussian. It takes one vibration along the line for all those in the cell, and so is narrower than they would give wherever soft and stiff ones both take part. A cross-section is for direct capture by many phonons alone, into one final structure, and is the coefficient over √(3kT/m), with the density-of-states mass. It leaves out capture through excited or hydrogen-like states, other vibrations, Auger capture and light, so a real one can be far larger. The carrier is taken to be in its band, though many oxides trap holes by themselves. A host's atom between the sites, with an empty site beside it, has sometimes just swung aside by about 1 Å, with its bonds whole. A small v is a vacancy.", "notes_with_values_in_HSE06_unless_they_name_another_method": ["Some of these results are doubtful; see the notes after them."], "band_gap_eV": {"HSE06": 1.14, "DD-r²SCAN": 1.15, "HISS": 1.42, "r²SCAN": 0.77}, "level_above_valence_band_eV": {"HSE06": 0.08, "DD-r²SCAN": 0.12, "HISS": 0.14}, "distance_between_the_minima_u½Å": {"HSE06": 1.12, "DD-r²SCAN": 0.9, "HISS": 1.55}, "longest_move_of_an_atom_Å": {"HSE06": 0.09, "DD-r²SCAN": 0.08, "HISS": 0.23}, "states": [{"charge": 0, "net_spin_μB": 0, "structure_in_HSE06": "One Be lies on a 4-fold site of Si, with 4 Si at 2.19 to 2.31 Å.", "relaxation_energy_eV": {"HSE06": 0.02, "DD-r²SCAN": 0.02, "HISS": 0.12}, "phonon_energy_meV": {"HSE06": 14, "DD-r²SCAN": 17, "HISS": 22}, "Huang_Rhys_factor": {"HSE06": 1.4, "DD-r²SCAN": 1.2, "HISS": 5.6}}, {"charge": -1, "net_spin_μB": 1, "structure_in_HSE06": "One Be lies on a 4-fold site of Si, with 4 Si at 2.20 to 2.37 Å.", "relaxation_energy_eV": {"HSE06": 0.02, "DD-r²SCAN": 0.01, "HISS": 0.25}, "phonon_energy_meV": {"HSE06": 21, "DD-r²SCAN": 22, "HISS": 39}, "Huang_Rhys_factor": {"HSE06": 1.1, "DD-r²SCAN": 0.47, "HISS": 6.3}}], "electron_capture": {"reaction": "Be_Si(0) + e⁻ → Be_Si(-1)", "centre": "neutral", "energy_released_eV": {"HSE06": 1.05, "DD-r²SCAN": 1.02, "HISS": 1.28}, "barrier_rests_on_an_extended_curve_in": "HSE06 and DD-r²SCAN", "barrier_on_the_curves_eV": {"HSE06": "over 2.5", "DD-r²SCAN": "over 2.5", "HISS": "not found, as the level stops moving"}, "Marcus's_barrier_eV": {"HSE06": "over 2.5", "DD-r²SCAN": "over 2.5"}, "emitted_light_eV": {"HSE06": 1.03, "DD-r²SCAN": 1.01, "HISS": 1.03}, "its_width_at_0_K_eV": {"HSE06": 0.03, "DD-r²SCAN": 0.02, "HISS": 0.2}, "absorbed_light_that_frees_the_carrier_eV": {"HSE06": 1.07, "DD-r²SCAN": 1.04, "HISS": 1.4}, "doubts_on_the_cross_section": "In HSE06 the capture releases over three times its relaxation energy, where one vibration gives far too little, and other routes usually take over.", "direct_multiphonon_cross_section_at_300_K_cm²": {"HSE06": "under 1e-24", "DD-r²SCAN": "under 1e-24"}, "in_HSE06": {"coupling_eV_per_u½Å": 0.0032, "coupling_taken_at": "Be_Si(-1)", "Sommerfeld_factor_at_300_K": 1.0}}, "hole_capture": {"reaction": "Be_Si(-1) + h⁺ → Be_Si(0)", "centre": "attractive", "energy_released_eV": {"HSE06": 0.08, "DD-r²SCAN": 0.12, "HISS": 0.14}, "barrier_rests_on_an_extended_curve_in": "HISS", "barrier_on_the_curves_eV": {"HSE06": "not found, as the level stops moving", "DD-r²SCAN": "not found, as the level stops moving", "HISS": 0.0}, "Marcus's_barrier_eV": {"HSE06": 0.05, "DD-r²SCAN": 0.2}, "emitted_light_eV": {"HSE06": 0.06, "DD-r²SCAN": 0.1}, "its_width_at_0_K_eV": {"HSE06": 0.01, "DD-r²SCAN": 0.03}, "absorbed_light_that_frees_the_carrier_eV": {"HSE06": 0.11, "DD-r²SCAN": 0.13, "HISS": 0.39}, "no_cross_section": "No usable electron–phonon coupling was obtained."}, "agreement_between_methods": {"the_level_lies": {"in the gap's lower half": "HSE06, DD-r²SCAN and HISS"}, "the_electron's_capture_is": {"inverted": "HSE06, DD-r²SCAN and HISS"}, "the_hole's_capture_is": {"inverted": "HSE06, DD-r²SCAN and HISS"}, "range_of_λ_among_the_hybrids_as_percent_of_its_mean": 230}, "atoms_in_HSE06": {"orbital_that_takes_the_carrier": "By Löwdin's projections at x = 0.5 and one k-point, which can make like atoms differ, it has 17% on Si4 (mostly p) and 8% on Si3 (mostly p), and 24% on the half of the atoms that is furthest from the defect.", "bonds_and_near_distances_that_change_most_Å_from_0_to_-1": ["Si3–Be1 2.302 → 2.204", "Si4–Be1 2.305 → 2.370", "Si4–Si6 2.395 → 2.358", "Si7–Si5 2.390 → 2.362", "Si2–Be1 2.186 → 2.204", "Si1–Be1 2.185 → 2.204"], "columns": "atom | place at x = 0, in Å from the defect's middle | move to x = 1, in Å | moments at x = 0 and 1, in μB", "nearest_atoms": ["Be1 | 0.00 0.00 0.00 | 0.06 0.05 -0.06 | 0.00 0.10", "Si1 | 1.30 -1.18 1.30 | -0.03 0.01 0.02 | 0.00 0.04", "Si2 | -1.30 -1.18 -1.30 | -0.02 0.01 0.03 | 0.00 0.04", "Si3 | 1.26 1.46 -1.26 | 0.01 -0.03 -0.01 | 0.00 0.04", "Si4 | -1.26 1.46 1.26 | -0.05 -0.05 0.05 | 0.00 0.24", "Si5 | 2.65 0.11 -2.65 | 0.03 0.03 -0.03 | 0.00 0.03", "Si6 | -2.65 0.10 2.65 | -0.04 -0.01 0.04 | 0.00 0.03", "Si7 | 4.04 1.46 -4.05 | 0.02 0.00 -0.02 | 0.00 0.01"]}, "curves_in_HSE06": {"columns": "x | Q in u½Å | the cell's energy in eV above its own minimum, of Be_Si(0) | of Be_Si(-1). Brackets mark a point that the curve leaves out, as one charge's electrons are changing their state there or before it, and a dash one that wasn't obtained.", "points": ["-6.92 | -7.73 | 2.593 | –", "-5.17 | -5.77 | 1.394 | (2.140)", "-3.61 | -4.02 | 0.632 | 1.109", "-2.17 | -2.43 | 0.200 | 0.437", "0.00 | 0.00 | 0.000 | 0.023", "0.25 | 0.28 | 0.002 | 0.015", "0.50 | 0.56 | 0.007 | 0.009", "0.75 | 0.84 | 0.014 | 0.003", "1.00 | 1.12 | 0.019 | 0.000", "2.81 | 3.14 | 0.310 | 0.372", "3.25 | 3.63 | 0.507 | 0.607", "4.27 | 4.77 | 1.216 | 1.416", "5.28 | 5.89 | (2.319) | 2.626"]}, "host_crystal": {"primitive_cell_Å": ["0.0000 2.7221 -2.7221", "-2.7221 -2.7221 0.0000", "0.0000 2.7221 2.7221"], "supercell_matrix": [[-3, -6, -3], [-3, 0, 3], [-3, 0, -3]], "nearest_image_Å": 16.3, "means_over_directions_in_HSE06": {"optical_permittivity": 11.22, "static_permittivity": 11.2}, "masses_of_one_band_and_valley_in_HSE06": {"electron": {"density_of_states": 0.32, "harmonic_mean": 0.26}, "hole": {"density_of_states": 0.57, "harmonic_mean": 0.22}}}, "notes_on_the_results": {"notes_with_values_in_HSE06_unless_they_name_another_method": ["In the search for starts Be_Si(0) had another spin within 0.1 eV, so its spin is undecided.", "At the other charge's structure Be_Si(0) has a lower electronic state than the one whose values are given: by 0.05 eV in HISS (net spin 0.5 μB).", "In HSE06 and DD-r²SCAN the level stops moving along the line before it reaches the valence band. An excited state, which an extended curve may follow, or other motions could still take it there, so this doesn't show that holes are captured slowly.", "In HSE06 and DD-r²SCAN the carrier's orbital reaches across much of the cell, so its values may depend on the cell's size.", "In HISS an atom ended over 0.25 Å from its start, so the values are for another structure than HSE06's.", "In HISS the level stops moving along the line before it reaches the conduction band. An excited state, which an extended curve may follow, or other motions could still take it there, so this doesn't show that electrons are captured slowly.", "In r²SCAN a carrier spread over the cell on relaxing, so there are no values."]}, "run_times": ["HSE06 relaxation and search for lower electronic states in our DFT code, 3 runs (216 atoms): 40 to 55 s each on one H200.", "HSE06 in our DFT code: both charges' relaxations, the points of both curves, and the searches for lower electronic states (216 atoms): 265 s on one H200.", "HSE06 relaxation of the perfect supercell, and band edges in the primitive cell, in our DFT code (216 atoms): 23 s on one H200.", "HSE06 electron–phonon couplings with the band edges in our DFT code (216 atoms): 265 s on one H200.", "DD-r²SCAN in our DFT code: both charges' relaxations, the points of both curves, and the searches for lower electronic states (216 atoms): 425 s on one H200.", "DD-r²SCAN relaxation of the perfect supercell, and band edges in the primitive cell, in our DFT code (216 atoms): 19 s on one H200.", "HISS in our DFT code: both charges' relaxations, the points of both curves, and the searches for lower electronic states (216 atoms): 353 s on one H200.", "HISS relaxation of the perfect supercell, and band edges in the primitive cell, in our DFT code (216 atoms): 29 s on one H100.", "r²SCAN in our DFT code: both charges' relaxations, the points of both curves, and the searches for lower electronic states (216 atoms): 2,028 s on 32 vCPUs (AMD EPYC).", "r²SCAN relaxation of the perfect supercell, and band edges in the primitive cell, in our DFT code (216 atoms): 36 s on 32 vCPUs (AMD EPYC)."]}